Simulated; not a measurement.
{"subject": "A step of wet etching: the Si–C bond of SiF₃–C₂H₅, attacked in water by HF, with 3 further water molecules", "context": "The cluster is a free molecule that stands for one site of a low-k film, as made or after a plasma, with no lattice to hold it. The etchant is met in dilute HF. Clusters and etchants are crossed systematically, so this needn't be a workable etch, and one step's rate isn't a film's etch rate.", "cluster_smiles": "C[CH2:2][Si:1](F)(F)F", "etchant_smiles": "[FH:3]", "numbered_atoms": "1 is the centre, 2 leaves it, and 3 or an atom like it attacks. Protons on N, O, S and halogens are free to move, so the names are of the starting forms.", "total_charge": 0, "method": {"search": "A learned potential (OrbMol-v2), with a correction for the solvent that we fitted to DFT, searched at random for the complexes, intermediates and saddles, with protons passing directly or by way of the other molecules. It kept only paths on which the named etchant breaks the named bond, though a water may bind the centre too, and which leave the cluster's other bonds whole. So an attack by another of the molecules, on another bond or on a capping group may be faster. Most of that search ran on a quicker network that we taught to copy the potential, which then refined the lowest. All structures are closed shells, so no path by way of radicals, or of the solid's own electrons and holes, was searched.", "structures_and_vibrations": "B3LYP-D4 in PySCF, in a C-PCM continuum of water with SMD's radii (but at least 2 Å for metals), then converged the lowest candidates, followed each saddle downhill to both its ends by relaxations in short steps, and gave the vibrations, by differences of its forces. Its basis is def2-SVP on H to F, and def2-TZVP on heavier atoms without the main groups' f functions, with diffuse functions on N, chalcogens and halogens. Every structure, vibration and energy here is from DFT or beyond. ", "energies": "Final energies are single points by PySCF, in the def2-TZVPD basis with density fitting, in SMD's continuum of water at 25 °C, with SMD18's radii for Br and I and at least 2 Å for each metal. Elements past Kr have def2's scalar-relativistic core potentials, and there is no other relativity, no spin–orbit coupling and no counterpoise correction. The second continuum is C-PCM, with 1.2 times the van der Waals radii (1.32 Å for H, and at least 2.4 Å for metals) and no surface tensions. The values in a vacuum are on the same structures. There most ions with two or more negative charges don't bind their last electrons, which only the basis holds in. CCSD(T) is a composite estimate of its basis limit in a vacuum, with ωB97M-V's solvation energy added: Hartree–Fock in quadruple zeta, MP2's correlation extrapolated from triple and quadruple zeta (both by PySCF), and Psi4's DLPNO-CCSD(T) less its local MP2 in triple zeta, with its normal cut-offs, but for a tight one on pairs and looser ones on triples. The bases are jun-cc-pV(n+d)Z for H, B to F and Al to Cl, cc-pwCVnZ for the d block, and aug-cc-pwCVnZ less its highest diffuse shell for the heavier p block, with core potentials from Cu on. The d block's outer cores and the heavier p block's d shells are correlated, and other cores are frozen. On 14 small reactions of ours, the local approximation was 0.014 eV (0.6% of their mean size) from canonical CCSD(T) on average, and at most 0.04 eV (3%), and bound every complex a little too weakly.", "charges_and_bond_orders": "Charges, Wiberg's bond orders (both in intrinsic atomic orbitals) and frontier levels are ωB97M-V's in SMD. Atoms are numbered by their lines in that point's own structure, and angles are in degrees.", "free_energies": "A free energy adds to each method's energy the zero-point and thermal terms of a rigid rotor and harmonic oscillator, with Grimme's free-rotor entropy for soft modes, at 1 mol/L. Each state is the lowest arrangement that was found for it, with no symmetry number or entropy of conformers, so values are for one bond. Changes of conformer and of hydrogen bonds, the moves of protons away from an intermediate's centre or within the reactants' and products' complexes, and a metal's uptake of water are all taken to be fast.", "barriers_and_rates": "The barrier is the largest rise in free energy along the path, from the separate reactants, their complex, or any intermediate that is reached before that rise's top. B3LYP-D4, with estimated thermal terms, judges which minima off the path are so reached. But where such a minimum seemed deep enough to raise the barrier, and its way in lay within about 30 kJ/mol of that top, ωB97M-V at 25 °C settles it for all methods. Every method's barrier is along the path that is lowest by ωB97M-V, which needn't be its own lowest. Rates are Eyring's, with no tunnelling or recrossing. The continuum is that of pure water at 25 °C at every temperature, which is a rough stand-in for a hot or concentrated bath, and its own entropy is counted in the energy. Bringing molecules together costs a gas's entropy here, so a barrier from the separate reactants probably grows too fast with temperature, by roughly 15 kJ/mol in 100 K, and these rates give no reliable activation energy."}, "known_errors": "These calculations missed their check against measurements, in every method. On 31 measured rates of molecules in water, ωB97M-V's barriers are 13 kJ/mol (17%) off on average, which is over a hundredfold in rate. It orders 49 of 53 clearly different pairs of molecules' rates rightly, but its differences are about as far off as the measured ones are large. Against 19 etch rates of Si, Ge and their compounds, each taken as one site's barrier, it's 27 kJ/mol (30%) off, and orders only 16 of 21 clear pairs rightly, so it doesn't predict selectivities. Its 22 activation energies are 30 kJ/mol (51%) too low on average. No molecule tested an oxidation, fluoride's attack on Si, or any bond of Si or Ge but Si–O, and nothing tested HfO₂, ZrO₂, a low-k film or any III–V compound but AlN. In our own tests, three new searches in place of the one, with an earlier and less thorough way of following them up, moved 102 barriers by 4 kJ/mol (6%) on average, 13 of them by over 10, and by at most 26. Converging and vibrating the structures again in a triple-zeta basis on every atom moved 21 smaller cases' barriers by 1.2 kJ/mol (1.4%) on average, and by at most 4. The forces leave out the grid's response. Adding it, on a finer grid, moved 34 structures' free energies by 0.3 kJ/mol on average (0.4% of a typical barrier), and by at most 3.", "separate_reactants": {"about": "The zero of every level is the cluster alone at 1 mol/L, and the etchant together with its waters at 1 mol/L, each in the continuum.", "cluster": {"centre": "Si3", "centre's_charge": 2.03, "centre's_neighbours": [{"atoms": "Si3–C2", "group": "CH₂(C), which leaves", "length_ang": 1.823, "bond_order": 0.83, "charge": -0.77}, {"atoms": "Si3–F4", "group": "F", "length_ang": 1.6, "bond_order": 0.65, "charge": -0.57, "hydrogen_bonds_accepted": 0, "angle_from_the_leaving_atom": 113}, {"atoms": "Si3–F5", "group": "F", "length_ang": 1.6, "bond_order": 0.65, "charge": -0.57, "hydrogen_bonds_accepted": 0, "angle_from_the_leaving_atom": 114}, {"atoms": "Si3–F6", "group": "F", "length_ang": 1.599, "bond_order": 0.66, "charge": -0.57, "hydrogen_bonds_accepted": 0, "angle_from_the_leaving_atom": 113}], "highest_filled_eV": -11.479, "lowest_empty_eV": 0.902}, "etchant_with_its_waters": {"molecules": "HF + 3 H₂O", "highest_filled_eV": -11.694}}, "mechanism": "associative: the centre takes a new group, and the bond breaks afterwards", "lowest_path_found": [{"point": "the reactants' complex", "molecules": "SiC₂H₅F₃ + HF + 3 H₂O", "free_energy_at_25_C_kJ_per_mol": {"ωB97M-V": 30.8, "PBE0-D3(BJ)": 31.0, "r²SCAN-D4": 29.1, "LC-ωPBE-D3(BJ)": 31.6, "CCSD(T)": 33.3, "ωB97M-V in C-PCM": 38.6}, "energy_without_thermal_terms_by_ωB97M-V_kJ_per_mol": -19.1, "centre": "Si3", "centre's_charge": 2.02, "centre's_neighbours": [{"atoms": "Si3–C2", "group": "CH₂(C), which leaves", "length_ang": 1.823, "bond_order": 0.83, "charge": -0.76}, {"atoms": "Si3–F4", "group": "F", "length_ang": 1.6, "bond_order": 0.65, "charge": -0.57, "hydrogen_bonds_accepted": 0, "angle_from_the_leaving_atom": 114}, {"atoms": "Si3–F5", "group": "F", "length_ang": 1.602, "bond_order": 0.65, "charge": -0.57, "hydrogen_bonds_accepted": 0, "angle_from_the_leaving_atom": 113}, {"atoms": "Si3–F6", "group": "F", "length_ang": 1.598, "bond_order": 0.66, "charge": -0.57, "hydrogen_bonds_accepted": 0, "angle_from_the_leaving_atom": 114}]}, {"point": "saddle 1", "what": "Between the two ends of its descents, Si3–F7 forms and H16 moves from F7 to O10.", "unstable_mode_per_cm": "216i", "that_mode_mostly_changes": ["Si3–F7", "F7–H16", "O10–H16"], "free_energy_at_25_C_kJ_per_mol": {"ωB97M-V": 38.7, "PBE0-D3(BJ)": 42.1, "r²SCAN-D4": 35.8, "LC-ωPBE-D3(BJ)": 41.2, "CCSD(T)": 47.2, "ωB97M-V in C-PCM": 47.1}, "energy_without_thermal_terms_by_ωB97M-V_kJ_per_mol": -7.2, "centre": "Si3", "centre's_charge": 1.97, "centre's_neighbours": [{"atoms": "Si3–C2", "group": "CH₂(C), which leaves", "length_ang": 1.842, "bond_order": 0.82, "charge": -0.74}, {"atoms": "Si3–F4", "group": "F", "length_ang": 1.637, "bond_order": 0.59, "charge": -0.61, "hydrogen_bonds_accepted": 0, "angle_from_the_leaving_atom": 103}, {"atoms": "Si3–F5", "group": "F", "length_ang": 1.616, "bond_order": 0.63, "charge": -0.57, "hydrogen_bonds_accepted": 1, "angle_from_the_leaving_atom": 120}, {"atoms": "Si3–F6", "group": "F", "length_ang": 1.605, "bond_order": 0.65, "charge": -0.57, "hydrogen_bonds_accepted": 0, "angle_from_the_leaving_atom": 121}, {"atoms": "Si3–F7", "group": "F", "length_ang": 2.32, "bond_order": 0.17, "charge": -0.61, "hydrogen_bonds_accepted": 1, "angle_from_the_leaving_atom": 85}], "other_changing_bonds": [{"atoms": "F7–H16", "length_ang": 1.176, "bond_order": 0.37}, {"atoms": "O10–H16", "length_ang": 1.172, "bond_order": 0.46}]}, {"point": "intermediate 1", "what": "an adduct", "molecules": "SiC₂H₅F₄⁻ + H₃O⁺ + 2 H₂O", "free_energy_at_25_C_kJ_per_mol": {"ωB97M-V": 25.0, "PBE0-D3(BJ)": 29.3, "r²SCAN-D4": 23.2, "LC-ωPBE-D3(BJ)": 26.8, "CCSD(T)": 33.1, "ωB97M-V in C-PCM": 40.2}, "energy_without_thermal_terms_by_ωB97M-V_kJ_per_mol": -33.2, "centre": "Si3", "centre's_charge": 1.95, "centre's_neighbours": [{"atoms": "Si3–C2", "group": "CH₂(C), which leaves", "length_ang": 1.866, "bond_order": 0.77, "charge": -0.74}, {"atoms": "Si3–F4", "group": "F", "length_ang": 1.7, "bond_order": 0.52, "charge": -0.65, "hydrogen_bonds_accepted": 0, "angle_from_the_leaving_atom": 95}, {"atoms": "Si3–F5", "group": "F", "length_ang": 1.641, "bond_order": 0.61, "charge": -0.6, "hydrogen_bonds_accepted": 0, "angle_from_the_leaving_atom": 123}, {"atoms": "Si3–F6", "group": "F", "length_ang": 1.659, "bond_order": 0.57, "charge": -0.59, "hydrogen_bonds_accepted": 1, "angle_from_the_leaving_atom": 119}, {"atoms": "Si3–F7", "group": "F", "length_ang": 1.778, "bond_order": 0.44, "charge": -0.61, "hydrogen_bonds_accepted": 1, "angle_from_the_leaving_atom": 93}]}, {"point": "saddle 2", "what": "Between the two ends of its descents, Si3–O8 forms, Si3–C2 breaks, H17 moves from O8 to C2 and H20 moves from O9 to O8.", "unstable_mode_per_cm": "1147i", "that_mode_mostly_changes": ["O8–H17", "C2–H17"], "free_energy_at_25_C_kJ_per_mol": {"ωB97M-V": 136.5, "PBE0-D3(BJ)": 134.1, "r²SCAN-D4": 118.7, "LC-ωPBE-D3(BJ)": 136.7, "CCSD(T)": 145.7, "ωB97M-V in C-PCM": 144.8}, "energy_without_thermal_terms_by_ωB97M-V_kJ_per_mol": 86.4, "centre": "Si3", "centre's_charge": 2.03, "centre's_neighbours": [{"atoms": "Si3–C2", "group": "CH₃(C), which leaves", "length_ang": 2.036, "bond_order": 0.45, "charge": -0.68}, {"atoms": "Si3–F4", "group": "F", "length_ang": 1.662, "bond_order": 0.55, "charge": -0.62, "hydrogen_bonds_accepted": 0, "angle_from_the_leaving_atom": 86}, {"atoms": "Si3–F5", "group": "F", "length_ang": 1.625, "bond_order": 0.61, "charge": -0.59, "hydrogen_bonds_accepted": 0, "angle_from_the_leaving_atom": 116}, {"atoms": "Si3–F6", "group": "F", "length_ang": 1.625, "bond_order": 0.62, "charge": -0.59, "hydrogen_bonds_accepted": 0, "angle_from_the_leaving_atom": 132}, {"atoms": "Si3–F7", "group": "F", "length_ang": 1.676, "bond_order": 0.53, "charge": -0.6, "hydrogen_bonds_accepted": 1, "angle_from_the_leaving_atom": 87}, {"atoms": "Si3–O8", "group": "OH₂", "length_ang": 2.996, "bond_order": 0, "charge": -0.69, "hydrogen_bonds_accepted": 1, "angle_from_the_leaving_atom": 60}], "other_changing_bonds": [{"atoms": "C2–H17", "length_ang": 1.323, "bond_order": 0.47}, {"atoms": "O8–H17", "length_ang": 1.347, "bond_order": 0.3}]}, {"point": "the products' complex", "molecules": "SiHOF₄⁻ + C₂H₆ + H₃O⁺ + H₂O", "free_energy_at_25_C_kJ_per_mol": {"ωB97M-V": -73.4, "PBE0-D3(BJ)": -64.1, "r²SCAN-D4": -81.3, "LC-ωPBE-D3(BJ)": -68.9, "CCSD(T)": -69.2, "ωB97M-V in C-PCM": -61.6}, "energy_without_thermal_terms_by_ωB97M-V_kJ_per_mol": -131.8, "centre": "Si3", "centre's_charge": 2.06, "centre's_neighbours": [{"atoms": "Si3–C2", "group": "CH₃(C), which leaves", "length_ang": 4.05, "bond_order": 0, "charge": -0.48}, {"atoms": "Si3–F4", "group": "F", "length_ang": 1.63, "bond_order": 0.6, "charge": -0.6, "hydrogen_bonds_accepted": 0}, {"atoms": "Si3–F5", "group": "F", "length_ang": 1.684, "bond_order": 0.53, "charge": -0.64, "hydrogen_bonds_accepted": 0}, {"atoms": "Si3–F6", "group": "F", "length_ang": 1.698, "bond_order": 0.5, "charge": -0.62, "hydrogen_bonds_accepted": 1}, {"atoms": "Si3–F7", "group": "F", "length_ang": 1.631, "bond_order": 0.6, "charge": -0.6, "hydrogen_bonds_accepted": 0}, {"atoms": "Si3–O9", "group": "OH", "length_ang": 1.678, "bond_order": 0.66, "charge": -0.85, "hydrogen_bonds_accepted": 1}]}], "barrier": {"at_25_C_kJ_per_mol": {"ωB97M-V": 136.5, "PBE0-D3(BJ)": 134.1, "r²SCAN-D4": 118.7, "LC-ωPBE-D3(BJ)": 136.7, "CCSD(T)": 145.7, "ωB97M-V in C-PCM": 144.8}, "range_over_the_methods_kJ_per_mol": 27.0, "that_range_as_percent_of_ωB97M-V's_barrier": 20, "by_ωB97M-V_it_runs": "from the separate reactants to saddle 2", "its_parts_by_ωB97M-V_kJ_per_mol": {"energy_in_a_vacuum": 121.4, "the_continuum": -35.0, "zero_point_energy": -0.8, "thermal_enthalpy": 0.0, "minus_T_times_entropy": 50.9}, "the_same_rise_by_the_structures'_B3LYP-D4_kJ_per_mol": 150.6}, "rates": [{"celsius": 25, "barrier_by_ωB97M-V_kJ_per_mol": 136.5, "log10_of_the_rate_per_second_with_1_mol_per_L_of_etchant": {"ωB97M-V": -11.1, "PBE0-D3(BJ)": -10.7, "r²SCAN-D4": -8.0, "LC-ωPBE-D3(BJ)": -11.1, "CCSD(T)": -12.7, "ωB97M-V in C-PCM": -12.6}, "log10_of_the_dilute_rate_constant_from_the_separate_reactants_by_ωB97M-V_L_per_mol_s": -11.1}, {"celsius": 80, "barrier_by_ωB97M-V_kJ_per_mol": 146.3, "log10_of_the_rate_per_second_with_1_mol_per_L_of_etchant": {"ωB97M-V": -8.8, "PBE0-D3(BJ)": -8.4, "r²SCAN-D4": -6.1, "LC-ωPBE-D3(BJ)": -8.8, "CCSD(T)": -10.1, "ωB97M-V in C-PCM": -10.0}}], "net_reaction": {"about": "That bond's reaction with the neutral reagent, between separate molecules in the continuum with no explicit water, each at 1 mol/L but for water, which is pure. Against eight measured equilibria, ωB97M-V's net reactions are 28 kJ/mol (109%) too favourable for the four in which HF replaces a borate's OH, and 6 (47%) off on average for the rest. Against the NBS tables (Wagman et al., J. Phys. Chem. Ref. Data 11, Suppl. 2, 1982), ωB97M-V in SMD hydrates a lone HF 14 kJ/mol (43%) too weakly, and a water 4 kJ/mol (16%) too strongly, which by itself makes the side with HF too high.", "smiles": "CC[Si](F)(F)F + F >> CC + F[Si](F)(F)F", "free_energy_at_25_C_kJ_per_mol": {"ωB97M-V": -101.2, "PBE0-D3(BJ)": -95.3, "r²SCAN-D4": -109.9, "LC-ωPBE-D3(BJ)": -93.6, "CCSD(T)": -107.6, "ωB97M-V in C-PCM": -106.2}, "energy_without_thermal_terms_by_ωB97M-V_kJ_per_mol": -98.8}, "other_saddles_or_held_points": {"about": "These are the structures' own B3LYP-D4 energies, with no thermal terms, above the reactants' complex. None is on the paths above.", "list": [{"between": ["the reactants' complex", "an adduct"], "is_a_saddle": true, "energy_kJ_per_mol": 41.2, "changing_bonds_ang": ["Si–F 2.20", "Si–O 2.02", "F–H 1.10", "O–H 1.26"]}, {"between": ["the products' complex", "an adduct"], "is_a_saddle": true, "energy_kJ_per_mol": 135.2, "changing_bonds_ang": ["C–Si 2.15", "C–H 1.39", "O–H 1.25"]}]}, "starts_in_the_search": 8409, "series": ["SiF₃ bound to an organic group, in which what changes is the group that leaves", "SiF₃–C₂H₅ with each etchant"], "structures_ang": {"the separate cluster": ["C 1.249 0.736 0.017", "C -0.273 0.627 -0.190", "Si -0.954 -1.040 0.101", "F -0.321 -2.160 -0.850", "F -0.717 -1.578 1.589", "F -2.534 -1.128 -0.132", "H 1.799 0.067 -0.662", "H 1.586 1.765 -0.180", "H 1.536 0.480 1.049", "H -0.554 0.911 -1.220", "H -0.815 1.319 0.478"], "the reactants' complex": ["C -1.783 -0.950 0.835", "C -1.147 0.451 0.890", "Si 0.056 0.675 2.241", "F 1.237 -0.405 2.245", "F -0.607 0.551 3.694", "F 0.773 2.104 2.239", "F 0.410 1.834 -2.243", "O -0.525 -0.797 -2.524", "O 1.559 -1.517 -0.870", "O 2.077 1.095 -0.654", "H -2.336 -1.183 1.758", "H -2.491 -1.013 -0.006", "H -1.022 -1.732 0.690", "H -1.919 1.231 1.018", "H -0.627 0.685 -0.053", "H 1.136 1.561 -1.577", "H -0.345 0.164 -2.487", "H -1.391 -0.903 -2.100", "H 0.762 -1.374 -1.439", "H 1.213 -1.873 -0.037", "H 2.983 1.294 -0.940", "H 1.989 0.099 -0.678"], "saddle 1": ["C 0.773 -1.432 0.595", "C 1.208 -0.085 1.205", "Si 2.004 1.034 -0.022", "F 3.482 0.361 -0.230", "F 1.543 0.976 -1.570", "F 2.486 2.504 0.406", "F 0.001 2.203 0.049", "O -2.666 -0.694 1.245", "O -0.835 -0.298 -2.732", "O -1.884 0.995 -0.659", "H -0.010 -1.295 -0.166", "H 0.367 -2.093 1.377", "H 1.614 -1.959 0.119", "H 1.968 -0.256 1.988", "H 0.359 0.417 1.687", "H -0.949 1.598 -0.291", "H -3.025 -0.228 2.017", "H -1.924 -1.214 1.593", "H -0.873 -1.265 -2.670", "H 0.097 -0.074 -2.562", "H -2.164 0.356 0.060", "H -1.572 0.447 -1.438"], "intermediate 1": ["C -0.261 -1.606 -0.644", "C 1.158 -1.036 -0.835", "Si 1.945 -0.516 0.776", "F 2.330 -2.093 1.277", "F 3.528 -0.099 0.890", "F 0.998 -0.353 2.128", "F 1.627 1.211 0.491", "O -1.627 0.680 2.212", "O -1.753 1.352 -1.992", "O -0.762 2.082 0.260", "H -0.264 -2.482 0.024", "H -0.693 -1.923 -1.608", "H -0.943 -0.860 -0.208", "H 1.125 -0.184 -1.531", "H 1.803 -1.802 -1.297", "H 0.202 1.796 0.290", "H -2.316 0.035 1.985", "H -0.816 0.154 2.349", "H -1.500 0.438 -2.204", "H -1.418 1.886 -2.730", "H -1.215 1.539 1.011", "H -1.148 1.782 -0.643"], "saddle 2": ["C -1.719 0.621 -0.248", "C -0.622 0.693 -1.314", "Si 1.330 1.207 -1.049", "F 1.558 0.749 -2.631", "F 1.700 2.758 -1.362", "F 2.616 0.347 -0.551", "F 0.926 1.572 0.536", "O 0.480 -1.659 -0.850", "O -0.081 -2.320 1.616", "O 0.307 0.088 2.817", "H -1.459 1.204 0.643", "H -2.664 1.011 -0.654", "H -1.888 -0.421 0.061", "H -0.913 0.222 -2.267", "H -0.533 1.756 -1.644", "H 1.070 0.096 3.415", "H 0.102 -0.383 -1.056", "H -0.033 -2.217 -1.459", "H -1.013 -2.559 1.734", "H 0.230 -1.948 0.089", "H 0.036 -1.468 2.112", "H 0.570 0.650 2.062"], "the products' complex": ["C -1.688 0.341 -1.249", "C -1.909 1.460 -0.233", "Si 2.080 0.996 0.295", "F 1.679 1.477 -1.210", "F 1.886 2.568 0.866", "F 2.274 -0.591 -0.276", "F 3.664 1.036 0.678", "O 0.589 -2.672 -0.741", "O 0.939 0.428 1.387", "O -0.415 -1.713 1.339", "H -1.666 0.731 -2.280", "H -0.734 -0.179 -1.073", "H -2.489 -0.415 -1.197", "H -1.101 2.209 -0.277", "H -2.860 1.988 -0.415", "H 0.014 -2.568 -1.517", "H -0.067 -2.197 0.469", "H 1.270 -1.969 -0.821", "H 0.530 1.110 1.943", "H -1.938 1.069 0.796", "H 0.139 -0.840 1.407", "H -0.199 -2.271 2.109"]}, "run_times": ["search by a learned potential (OrbMol-v2) plus a model of solvation, 3 runs (11 to 22 atoms): 17 to 975 s each on 16 vCPUs (AMD EPYC, Intel Xeon).", "convergence of saddles, with the descents to their ends, by B3LYP-D4 in C-PCM water, in PySCF, 4 runs (22 atoms): 348 to 722 s each on 8 vCPUs (AMD EPYC, Intel Xeon).", "relaxation of the lowest candidates by B3LYP-D4 in C-PCM water, in PySCF, 4 runs (22 atoms): 107 to 586 s each on 8 vCPUs (AMD EPYC, Intel Xeon).", "vibrations by B3LYP-D4 in C-PCM water, in PySCF, 5 runs (22 atoms): 317 to 622 s each on 16 vCPUs (AMD EPYC, Intel Xeon).", "def2-TZVPD single points in PySCF, in four functionals in SMD water, and in ωB97M-V also in C-PCM and a vacuum, 12 runs (2 to 22 atoms): 11 to 630 s each on 4 vCPUs (AMD EPYC, Intel Xeon).", "relaxation of the lowest candidates by B3LYP-D4 in C-PCM water, in PySCF, 5 runs (2 to 11 atoms): 12 to 117 s each on 4 vCPUs (AMD EPYC, Intel Xeon).", "vibrations by B3LYP-D4 in C-PCM water, in PySCF, 5 runs (2 to 11 atoms): 7 to 127 s each on 4 vCPUs (AMD EPYC, Intel Xeon).", "search by a learned potential (OrbMol-v2) plus a model of solvation, 3 runs (2 to 8 atoms): 11 to 22 s each on 4 vCPUs (AMD EPYC, Intel Xeon)."]}